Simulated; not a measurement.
{"material": "amorphous Hf₀.₇Si₀.₃O₂ on InGaAs₂", "family": "amorphous insulators on silicon, germanium and other cubic channels", "design": {"channel": "InGaAs2", "host": "Hf", "guest": "Si", "share": 0.3, "nitrogen": 0}, "what": "band alignment of amorphous Hf₀.₇Si₀.₃O₂ and InGaAs₂(001), as the mean of 10 stacks", "method": "A stack is periodic, with two abrupt interfaces on InGaAs₂(001), and has no native oxide, interlayer, hydrogen or fixed charge. Both of the channel's faces end in Ga and In. The insulator has just enough extra anions to take the electrons of the faces' cut bonds. The channel is an unstrained, ordered cell of eight atoms, and not a random alloy. The insulator was melted and quenched between the faces by the learned potential PET-MAD, with every mass set to 25 u, under restraints that keep the channel whole, its back bonds free of anions, the anions apart and the film unpolarised. Then r²SCAN relaxed it for up to about eight steps at one k-point, with the channel's inner planes held, and lined up the two sides by the potentials at their atoms. The insulator's edges are medians over 6 cells of the glass alone, which PET-MAD quenched and r²SCAN relaxed. They are from PBE0 with 1/ε∞ of exact exchange, in one snapshot of PET-MAD's zero-point and 300 K vibrations. The channel's edges are HSE06's at r²SCAN's lattice, with the valence edge raised as spin–orbit coupling raises r²SCAN's. The code is our DFT code, but for the channel's lattice and spin–orbit shift and the glass's ε∞, which are VASP's. The optical permittivity is from r²SCAN in VASP.", "check_against_measurements": {"summary": "This method failed its check, against internal photoemission from one group on 12 channels and photoemission from seven groups on silicon. Between channels, a change in the insulator's conduction edge over the channel's valence edge was 0.68 eV off (root mean square), where 0.5 was allowed and predicting no change gives 0.70. A change of insulator was 0.69 eV off for electrons, against 0.64, and 0.87 for holes, against 0.92. Without silica, both were about twice as far off as predicting no change. Against internal photoemission, the conduction edges of insulators other than silica lay 0.5 eV too low on silicon, on average, and 0.5 eV too high on germanium. Barriers for holes were 0.7 eV too high on average, and Al₂O₃'s and HfO₂'s on silicon 0.9 to 2.3 eV too high. Nine of the alloy channels weren't compared, SiGe among them. The channel's gap, which the barrier for electrons subtracts, is unchecked, as are the density, the permittivity and the bonds.", "properties": {}}, "caveats": ["The potential feels no long-range field, and it sets where the ions near the interface end up, and so the interface's dipole. Melting eight pairs again in r²SCAN moved their mean barriers by up to 0.7 eV, and the standard errors leave that out.", "A stack has a gap if r²SCAN gives it over 0.3 eV at its one k-point. The others are averaged in, and the mean is unsound if they are the majority.", "By our own rule, a cell is partly crystallised if its cations' strongest Bragg peak is over half a perfect crystal's. Glassy ones have 0.15 to 0.4 of it, and some lie between.", "The hybrid's gaps of these glasses can miss those of real films by about 2 eV either way. Silica's is 9.9 eV against a measured 8.9 (Afanas'ev and Stesmans, 2000)."], "against_photoemission": "This very pair wasn't compared. In the check's HfO₂ on InGaAs₂, the insulator's conduction edge over the channel's valence edge is within 0.1 eV of one group's measured value, and the barrier for holes is 0.55 eV above what follows from that group's gap of the insulator. This design may miss by another amount.", "percent_of_stacks_with_a_gap": 100.0, "channel_gap_ev": 0.52, "values": {"electron_barrier_ev": 3.303, "hole_barrier_ev": 3.077, "insulator_gap_ev": 6.901, "density_g_cm3": 6.655, "optical_permittivity": 3.374}, "standard_errors_of_sampling": {"electron_barrier_ev": 0.142, "hole_barrier_ev": 0.117, "insulator_gap_ev": 0.099, "density_g_cm3": 0.084, "optical_permittivity": 0.043}, "standard_deviation_between_stacks_ev": 0.303, "with_the_glass_edges_from": {"r2scan": {"electron_barrier_ev": 2.515, "hole_barrier_ev": 1.828}, "hse06": {"electron_barrier_ev": 2.874, "hole_barrier_ev": 2.56}, "dielectric_dependent_pbe0_at_rest": {"electron_barrier_ev": 3.403, "hole_barrier_ev": 3.264}}, "partly_crystallised_but_counted_with_the_rest": {"stacks": "0 of 10", "cells_of_the_glass": "0 of 6"}, "definitions": "The barrier for holes is the channel's valence edge less the insulator's, and that for electrons is the insulator's conduction edge less the channel's. By our own rule, the glass's valence edge passes over one filled level for every 20 anions, which in oxides usually puts it 0.2 to 0.7 eV under the highest, and with nitrogen can put it further. Its conduction edge passes over up to as many empty levels that are spread over fewer than ten atoms.", "run_times": ["r²SCAN and HSE06 on the channel's crystal in our DFT code (8 atoms): 279 s on 16 vCPUs (AMD EPYC).", "melt, quench and vibrations of the glass with PET-MAD, 6 runs (102 atoms): 1,969 to 2,621 s each on 4 vCPUs (AMD EPYC).", "r²SCAN relaxation of the glass in our DFT code, 6 runs (102 atoms): 174 to 953 s each on 16 vCPUs (AMD EPYC, Intel Xeon).", "levels of the glass in our DFT code, once with HSE06 and twice with dielectric-dependent PBE0, 6 runs (102 atoms): 341 to 704 s each on 16 vCPUs (AMD EPYC, Intel Xeon).", "melt and quench of the insulator on the channel with PET-MAD, 10 runs (241 atoms): 587 to 2,357 s each on 16 vCPUs (AMD EPYC, Intel Xeon).", "r²SCAN relaxation of the stack in our DFT code, 10 runs (241 atoms): 244 to 782 s each on 16 vCPUs (AMD EPYC, Intel Xeon)."]}